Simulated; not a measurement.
{"formula": "SrPd4Bi", "space_group": "F-43m", "property": "optical response and colour of a metal", "method": {"name": "r²SCAN", "program": "dft", "known_error": "In our tests on 21 metals, its reflectance near 633 nm missed the measured one by 4 percentage points in the median, but by 19 to 28 in copper, TiN and AuAl₂, and in an earlier test by 38 in VN."}, "notes": ["The spectrum is that of independent particles, without local fields or spin–orbit coupling. The free electrons' damping isn't calculated, but taken as 0.1 eV. The transitions between bands are smeared by 0.1 eV, and their lifetimes, which would smooth peaks and dips, are left out.", "A reflectance is a flat surface's at normal incidence, and the colour is that of its mirror reflection in daylight. They and ε are means over polarisations. The film is free-standing and has that mean ε, and the sunlight is AM1.5G. The sphere is far smaller than the wavelength, and a value for a range is a mean over photon energy.", "The lowest plasmon is taken as the first energy at which ε₁ rises through zero with an ε₂ under 2, or under 5 if that zero is sharp. The strongest peak of energy loss can lie far higher. Over 8 eV ε₁ often grazes zero, so the plasmon can be many eV wide, and another zero could have counted. Its energy hasn't been tested against measurement."], "caution": "The crystal's structure or ground state is in some doubt; see the notes after the results.", "values": {"unscreened_plasma_energy_of_free_electrons_eV": 3.48, "lowest_plasmon_eV": 9.17, "interband_onset_eV": null, "reflectance_percent": {"450 nm": 51, "550 nm": 54, "633 nm": 67, "650 nm": 66}, "permittivity_at_633_nm": {"ε1": -12, "ε2": 20}, "interband_ε2": {"0.5 eV": 111, "0.75 eV": 43, "1 eV": 27, "1.25 eV": 24, "1.5 eV": 22, "2 eV": 17, "3 eV": 11, "5 eV": 6.1}, "plasmonic_quality_−ε1/ε2_at_633_nm": 0.58, "colour_CIELAB": {"L*": 80, "a*": 6, "b*": 7, "C*": 10}, "sunlight_absorbed_by_an_opaque_piece_percent": 40, "daylight_through_a_10_nm_film_percent": 30, "absorption_of_a_small_sphere_in_water_um2_per_um3": {"400 to 700 nm": 19, "700 to 1350 nm": 5.6}, "mean_interband_ε2_from_800_to_2500_nm": 38}, "structure": {"cell": {"a": 7.758}, "sites": [["Sr", "4a", 0, 0, 0], ["Pd", "16e", 0.6245, 0.6245, 0.6245], ["Bi", "4c", 0.25, 0.25, 0.25]], "relaxed_in": "r²SCAN", "starting_structure": "a calculated one from the Alexandria database"}, "ground_state": {"method": "r²SCAN", "program": "dft", "energy_above_hull_meV_per_atom": 107, "magnetic_order": "none"}, "notes_on_the_results": {"notes": ["The mean ε₁ first rises through zero at 1.44 eV, but with an ε₂ of 21 that is too damped to count as a plasmon. The lowest zero that is sharp, or has little loss, is the plasmon at 9.17 eV.", "Up to 8 eV, the mean ε₂ of the transitions between bands has local peaks of 28 at 1.8 eV and 11 at 4.5 eV. It is already over 1 at 0.3 eV, the lowest energy that is looked at, so no onset is given. A clear window, in which it stays under 1 just above the plasmon, is looked for only where the plasmon lies under 5 eV.", "Between 0.5 and 5 eV, a small sphere of it in water absorbs with its most prominent peak at 3.43 eV, where its cross-section for each volume is 48 μm² per μm³ and ε is −1.4 + 7.1i. By 5 eV that cross-section has risen further, to 88. The sphere's plasmon needs ε₁ near −3.5 and a small ε₂.", "The remaining notes are on the crystal's structure and ground state.", "Spin–orbit coupling takes the ground state's density of states at the Fermi level from 0.95 to 0.75 per eV per atom. So large a change may come from a sharp peak, and is then unreliable."]}, "run_times": {"this_property": ["r²SCAN single point with independent-particle optics (6 atoms, 8×8×8 k-mesh, 109 bands, k·p interpolation between the k-points): 24 s on 4 vCPUs (AMD EPYC)."]}}